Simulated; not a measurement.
{"material": "amorphous SiO₂/largely crystalline HfO₂ with an oxide layer of 75% Li and 25% Sc", "family": "dipole layers between amorphous silica and largely crystalline hafnia", "design": {"dopant": "Li", "codopant": "Sc", "share": 25}, "added_cations_1e14_per_cm2": {"Li": 5.44, "Sc": 1.81}, "method": "Learned potentials made this structure. NEP89 quenched the two films, and PET-MAD relaxed them, and then, with every mass set to 25 u, melted the middle of the stack at 5000 K, held it at 3200 K for 4.5 ps, cooled it to 1400 K in 9 ps and then to 100 K, and relaxed it. r²SCAN at 500 eV (PAW, Γ point, dipole correction) then relaxed it for up to 12 steps, towards 0.12 eV/Å. Atoms tagged 0 stayed where the potentials put them, and those tagged 2 moved as one body. The undoped stacks' and crystalline oxides' values were calculated beforehand in the DFT code, with the same PAW files. A threshold shift is the vacuum step of a blank, which is the same stack with a layer of HfO₂, less this stack's.", "check_against_measurements": "This method missed its check: for six elements, differences between mean shifts were 0.32 V off, where 0.25 was allowed and predicting no change gives 0.44. That supports a large change's direction, and not its size. The other quantities are unchecked. No measured shift was compared for Li. Measured with Sc alone, in other stacks: −0.05 V for a whole film of its oxide, with fixed charge taken out (Adachi et al., ECS Transactions 11(4), 157, 2007).", "limits": "There is no silicon channel, gate metal or fixed charge, and the layer was put at the interface by hand. The potentials have no explicit long-range electrostatics. PET-MAD's energies favour large dipoles more than r²SCAN's do, so it probably exaggerates differences between layers. The slab's free faces can set its gap. The melt's height is fixed by an assumed volume for each oxide, which the added thickness mostly repeats.", "note": "This is one small glass. Its step scatters from glass to glass by 0.6 to 1.2 V, depending on the layer, so only the mean of many is a prediction. A state's shares are as the DFT code divides it among the atoms, and another division would give other shares.", "zero_of_the_shifts": "The blank only adds HfO₂ to HfO₂, which should shift nothing, yet its vacuum step lies 0.26 ± 0.05 V from that of the stack with no layer, for an unknown cause. So the zero of these shifts is unsure by about that much, and those from the blank were mostly more negative than the measured ones.", "threshold_shift_of_all_cells_V": {"mean": -0.676, "standard_error": 0.066, "cells": 127, "mean_from_the_stack_with_no_layer": -0.414}, "r2SCAN": {"vacuum_step_hafnia_less_silica_eV": -1.597, "slab_gap_eV": 3.549, "highest_filled_state_shares": {"O": 0.93, "Si": 0.05, "Hf": 0.0, "Sc": 0.0, "Li": 0.02}, "lowest_empty_state_shares": {"O": 0.39, "Si": 0.0, "Hf": 0.6, "Sc": 0.0, "Li": 0.0}, "threshold_shift_V": -0.011, "largest_force_left_eV_per_angstrom": 0.114, "dopants": {"Li": {"effective_coordination_number": 3.02, "oxygen_bond_angstrom": 1.92, "share_of_its_oxygens_on_Si": 0.61, "share_of_its_oxygens_on_Hf": 0.39}, "Sc": {"effective_coordination_number": 4.0, "oxygen_bond_angstrom": 2.007, "share_of_its_oxygens_on_Si": 0.38, "share_of_its_oxygens_on_Hf": 0.62}}, "Si_O_Si_bridges": 41, "oxygens_on_one_Si": 13, "O_O_bonds": 0}, "structure_from_the_learned_potentials": {"cell_angstrom": [10.5, 10.5, 28.0], "elements": "O O O Si O Si O Si O O O Si Si O Si O Si O O Si O O O Si Si O O O Si Si O Si O Si O Si O Si O Si O O Si O Si O O O O Si O O O O O O O O O O Si O Si O Si O O O O O Si O Hf Hf O Hf O O O O O O Hf O Hf Hf O Hf O Hf O O O O O Hf Hf Hf O O Hf O Hf O O O O Hf Hf O O O Hf O O O Hf O O Hf O O O Hf O O O O O O Hf O Hf O O O Hf O O Hf O O Hf O Sc O Li O O O Li O O Li Li Li Sc Li", "tags": "11101001101000111110100100000011100101010110010010110101001111001000111022211212212212111122111211121212112121212212112221222121211121221212122111111111111111", "positions_angstrom": [[2.511, 5.864, 10.133], [3.898, 1.165, 12.434], [4.483, 0.28, 9.973], [3.048, 6.274, 8.628], [5.739, 5.996, 10.133], [3.704, 4.766, 6.162], [3.866, 1.414, 7.673], [4.978, 0.378, 11.527], [5.716, 6.953, 12.668], [5.513, 8.206, 5.548], [8.923, 4.974, 13.352], [8.765, 9.824, 6.48], [5.03, 0.634, 8.49], [2.208, 0.648, 5.724], [2.692, 4.689, 11.248], [6.306, 1.285, 11.484], [5.72, 7.406, 9.197], [7.297, 8.878, 13.812], [8.435, 1.539, 10.037], [8.962, 6.721, 6.672], [4.199, 4.81, 11.799], [8.94, 5.704, 7.951], [10.147, 10.12, 5.636], [2.188, 3.96, 14.174], [7.987, 1.631, 8.467], [7.657, 6.452, 5.701], [0.04, 3.918, 9.109], [5.44, 9.821, 7.598], [5.764, 9.775, 5.991], [8.961, 4.293, 8.748], [1.877, 4.697, 12.693], [5.787, 8.415, 13.359], [0.935, 1.408, 9.244], [3.611, 1.467, 6.072], [2.461, 5.691, 5.56], [7.592, 4.069, 13.317], [8.666, 0.412, 7.67], [7.913, 1.402, 11.593], [1.766, 6.825, 7.806], [0.429, 10.418, 9.057], [6.324, 6.992, 7.745], [8.209, 4.36, 10.115], [3.398, 1.09, 13.991], [6.371, 1.542, 8.54], [6.106, 6.777, 6.14], [8.508, 10.468, 12.068], [8.414, 3.063, 7.818], [5.112, 5.533, 5.736], [10.125, 9.53, 9.99], [1.471, 6.856, 6.197], [6.566, 8.514, 9.914], [9.559, 8.057, 12.841], [4.819, 0.511, 5.396], [4.624, 1.245, 15.074], [8.879, 8.308, 7.077], [6.611, 4.551, 12.1], [3.632, 4.993, 7.783], [3.628, 3.132, 5.75], [3.615, 4.311, 14.867], [0.052, 2.611, 11.466], [8.813, 9.399, 13.266], [5.191, 9.473, 12.3], [1.202, 9.896, 6.142], [1.726, 8.403, 5.663], [5.551, 5.689, 11.715], [1.096, 9.805, 7.747], [4.09, 7.516, 8.826], [7.354, 10.024, 5.664], [8.124, 2.587, 12.708], [2.321, 3.338, 10.419], [0.789, 2.833, 10.085], [10.402, 6.494, 5.93], [4.054, 9.387, 22.17], [9.31, 9.382, 22.182], [5.2, 0.634, 22.604], [2.759, 9.329, 18.465], [6.854, 4.098, 19.038], [0.274, 2.382, 20.786], [1.537, 7.278, 14.422], [5.526, 5.886, 20.785], [5.196, 4.137, 22.599], [1.754, 2.466, 16.73], [4.05, 5.884, 22.17], [8.056, 2.383, 20.599], [5.638, 0.708, 16.713], [1.391, 0.634, 21.068], [8.963, 4.497, 17.556], [0.121, 7.681, 17.15], [1.774, 0.572, 18.932], [7.788, 5.836, 18.432], [0.277, 9.384, 20.787], [8.052, 5.886, 20.598], [1.506, 7.725, 18.94], [7.76, 1.127, 16.477], [4.395, 1.331, 18.181], [1.386, 7.633, 21.064], [5.251, 4.388, 16.033], [2.699, 2.334, 18.401], [4.045, 7.621, 18.809], [2.76, 0.639, 22.543], [2.869, 8.402, 15.172], [10.453, 7.629, 22.597], [2.824, 5.928, 18.328], [5.196, 7.635, 22.601], [1.118, 5.899, 17.186], [9.507, 10.235, 14.462], [8.014, 0.635, 22.561], [5.287, 7.753, 17.24], [4.051, 2.384, 22.172], [0.822, 4.312, 15.009], [2.799, 5.881, 20.581], [9.83, 2.19, 17.548], [1.388, 4.132, 21.065], [2.805, 9.395, 20.582], [2.24, 2.299, 13.94], [5.531, 9.387, 20.79], [7.932, 2.492, 18.1], [6.687, 7.664, 18.923], [2.757, 4.136, 22.538], [9.308, 2.38, 22.182], [0.271, 5.881, 20.782], [1.666, 8.987, 16.73], [8.011, 7.635, 22.555], [6.642, 4.135, 21.081], [10.453, 4.131, 22.6], [6.668, 4.08, 14.643], [2.804, 2.382, 20.581], [9.429, 7.18, 15.656], [2.757, 7.636, 22.533], [4.199, 9.527, 16.989], [7.99, 9.281, 18.494], [1.524, 4.079, 18.886], [9.306, 5.88, 22.181], [7.085, 0.658, 18.893], [8.01, 4.134, 22.555], [8.06, 9.392, 20.6], [0.425, 3.951, 17.002], [10.458, 0.632, 22.602], [9.632, 9.618, 17.433], [6.646, 0.636, 21.085], [6.106, 2.811, 16.999], [5.53, 2.385, 20.791], [6.641, 7.636, 21.082], [3.968, 4.248, 17.907], [9.65, 0.647, 16.201], [9.131, 7.39, 18.484], [6.481, 4.06, 10.119], [6.759, 9.219, 16.856], [6.35, 5.966, 16.902], [3.68, 6.704, 16.511], [8.369, 8.886, 10.234], [2.657, 10.182, 14.256], [4.935, 8.263, 14.728], [0.68, 1.693, 12.859], [7.964, 8.368, 15.527], [9.374, 4.07, 11.591], [10.213, 6.511, 13.957], [5.27, 3.078, 18.702]]}, "structure_after_r2SCAN": {"cell_angstrom": [10.5, 10.5, 28.0], "elements": "O O O Si O Si O Si O O O Si Si O Si O Si O O Si O O O Si Si O O O Si Si O Si O Si O Si O Si O Si O O Si O Si O O O O Si O O O O O O O O O O Si O Si O Si O O O O O Si O Hf Hf O Hf O O O O O O Hf O Hf Hf O Hf O Hf O O O O O Hf Hf Hf O O Hf O Hf O O O O Hf Hf O O O Hf O O O Hf O O Hf O O O Hf O O O O O O Hf O Hf O O O Hf O O Hf O O Hf O Sc O Li O O O Li O O Li Li Li Sc Li", "tags": "11101001101000111110100100000011100101010110010010110101001111001000111022211212212212111122111211121212112121212212112221222121211121221212122111111111111111", "positions_angstrom": [[2.427, 5.886, 10.088], [3.669, 1.193, 12.264], [4.385, 0.225, 9.902], [3.048, 6.274, 8.628], [5.608, 5.944, 10.084], [3.704, 4.766, 6.162], [3.866, 1.414, 7.673], [4.782, 0.35, 11.462], [5.642, 6.898, 12.611], [5.513, 8.206, 5.548], [8.614, 4.946, 13.235], [8.765, 9.824, 6.48], [5.03, 0.634, 8.49], [2.208, 0.648, 5.724], [2.529, 4.714, 11.195], [6.14, 1.204, 11.478], [5.709, 7.389, 9.197], [6.988, 8.936, 13.71], [8.358, 1.564, 10.046], [8.962, 6.721, 6.672], [3.966, 4.912, 11.879], [8.94, 5.704, 7.951], [10.147, 10.12, 5.636], [1.789, 3.936, 13.974], [7.987, 1.631, 8.467], [7.657, 6.452, 5.701], [0.04, 3.918, 9.109], [5.44, 9.821, 7.598], [5.764, 9.775, 5.991], [8.961, 4.293, 8.748], [1.554, 4.722, 12.521], [5.517, 8.379, 13.244], [0.898, 1.404, 9.194], [3.611, 1.467, 6.072], [2.461, 5.691, 5.56], [7.324, 3.998, 13.192], [8.666, 0.412, 7.67], [7.74, 1.359, 11.542], [1.766, 6.825, 7.806], [0.45, 10.389, 9.074], [6.324, 6.992, 7.745], [8.2, 4.392, 10.11], [3.057, 1.112, 13.771], [6.371, 1.542, 8.54], [6.106, 6.777, 6.14], [8.359, 10.443, 11.987], [8.414, 3.063, 7.818], [5.112, 5.533, 5.736], [10.155, 9.517, 10.032], [1.471, 6.856, 6.197], [6.575, 8.431, 9.978], [9.176, 8.018, 12.613], [4.819, 0.511, 5.396], [4.241, 1.276, 14.878], [8.879, 8.308, 7.077], [6.37, 4.406, 11.936], [3.632, 4.993, 7.783], [3.628, 3.132, 5.75], [3.207, 4.285, 14.685], [-0.005, 2.519, 11.43], [8.532, 9.36, 13.177], [4.871, 9.415, 12.2], [1.202, 9.896, 6.142], [1.726, 8.403, 5.663], [5.377, 5.64, 11.658], [1.096, 9.805, 7.747], [4.09, 7.516, 8.826], [7.354, 10.024, 5.664], [7.954, 2.533, 12.666], [2.276, 3.331, 10.389], [0.753, 2.799, 10.071], [10.402, 6.494, 5.93], [3.512, 9.418, 21.87], [8.769, 9.413, 21.882], [4.659, 0.664, 22.304], [2.285, 9.378, 18.166], [6.33, 4.132, 18.749], [-0.267, 2.412, 20.486], [1.21, 7.293, 14.033], [4.985, 5.916, 20.485], [4.655, 4.167, 22.3], [1.171, 2.429, 16.452], [3.508, 5.914, 21.87], [7.515, 2.413, 20.3], [5.211, 0.694, 16.522], [0.85, 0.664, 20.768], [8.44, 4.524, 17.244], [-0.342, 7.743, 16.91], [1.24, 0.586, 18.639], [7.273, 5.852, 18.137], [-0.264, 9.414, 20.487], [7.51, 5.916, 20.299], [1.001, 7.78, 18.655], [7.378, 1.127, 16.276], [3.853, 1.326, 17.916], [0.845, 7.663, 20.764], [4.851, 4.332, 15.792], [2.168, 2.344, 18.1], [3.544, 7.649, 18.524], [2.219, 0.669, 22.243], [2.458, 8.413, 14.878], [9.912, 7.659, 22.298], [2.342, 5.962, 18.027], [4.655, 7.665, 22.301], [0.622, 5.937, 16.925], [9.266, 10.149, 14.38], [7.473, 0.665, 22.261], [4.806, 7.773, 16.943], [3.51, 2.414, 21.872], [0.427, 4.331, 14.782], [2.258, 5.911, 20.281], [9.355, 2.244, 17.427], [0.846, 4.162, 20.765], [2.264, 9.425, 20.283], [1.882, 2.287, 13.724], [4.99, 9.417, 20.491], [7.455, 2.505, 17.891], [6.175, 7.684, 18.636], [2.216, 4.166, 22.239], [8.767, 2.41, 21.882], [-0.27, 5.912, 20.482], [1.227, 8.999, 16.418], [7.47, 7.665, 22.256], [6.1, 4.165, 20.782], [9.912, 4.161, 22.3], [6.337, 4.028, 14.473], [2.263, 2.412, 20.282], [9.056, 7.207, 15.375], [2.216, 7.666, 22.233], [3.761, 9.561, 16.728], [7.511, 9.294, 18.217], [1.004, 4.097, 18.587], [8.764, 5.911, 21.881], [6.517, 0.664, 18.61], [7.469, 4.164, 22.256], [7.519, 9.422, 20.3], [-0.09, 3.997, 16.751], [9.916, 0.662, 22.303], [9.214, 9.666, 17.282], [6.105, 0.666, 20.785], [5.638, 2.769, 16.782], [4.989, 2.415, 20.492], [6.1, 7.666, 20.782], [3.469, 4.26, 17.633], [9.298, 0.701, 16.06], [8.603, 7.408, 18.169], [6.467, 4.193, 9.97], [6.318, 9.223, 16.584], [5.852, 5.974, 16.61], [3.154, 6.768, 16.241], [8.443, 8.665, 10.421], [2.289, 10.208, 13.965], [4.583, 8.216, 14.564], [0.434, 1.338, 12.714], [7.542, 8.301, 15.368], [9.291, 3.947, 11.599], [9.886, 6.488, 13.715], [4.742, 3.058, 18.446]]}, "run_times": ["melt and quench of 2 cells with the learned potential PET-MAD, 64 runs (158 atoms): 2,094 to 6,253 s each on 4 vCPUs (AMD EPYC, Intel Xeon).", "r²SCAN relaxation, 127 runs (158 atoms): 86 to 1,004 s each on 16 vCPUs (AMD EPYC, Intel Xeon).", "HSE06 single point, 4 runs (158 atoms): 359 to 595 s each on 16 vCPUs (AMD EPYC, Intel Xeon)."]}